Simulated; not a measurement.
{"formula": "YAu2Ga2", "space_group": "I4/mmm", "property": "orbital make-up of the electronic states", "method": {"name": "r²SCAN, with Löwdin's projections of the states", "program": "our DFT code", "known_error": "In our tests on 61 crystals, our DFT code and VASP agreed within 0.05 eV on a centre and 1 point on a share nine times in ten, but another choice of orbitals often changes a share by 10 to 60% of itself, and typically moves a centre by 0.1 eV, or by 0.3 for an early metal's d and 0.7 for a metal's p."}, "notes": ["Our DFT code projects the states on free atoms' orbitals, made orthogonal by Löwdin's method, and our own script averages over energy, so counts and shares are approximate.", "A shell's centre is the mean energy of the middle 80% of its filled states, over all its element's atoms, and its marks are the means around their 10% and 90% points. Its count includes its share of the bonds, so a formally empty shell has one too.", "Energies are from the Fermi level, and states are counted down to −12 eV, or −17 for Y 4d, Ga 4s and Ga 4p. A shell may have gaps between its marks, so its centre is a mean and needn't be a level. Weight in a distant band can pull a mark far out, and the centre too.", "Densities of states are of both spins, and are converged to about 5%, except beside narrow peaks and in dips. Those at the Fermi level are averaged over about 0.1 eV, so beside a steep edge they take in its tail.", "The rest of the states lies in shells that aren't named, such as most elements' outer s, or in no orbital, as between the atoms. Most metals' empty p shells aren't projected on, so their neighbours' counts and shares take in part of that weight.", "The d shell of Y is wide enough to take in part of the neighbours' states, so its weight in the filled states and at the Fermi level can be too high.", "These states are calculated without spin–orbit coupling, which would split Au 5d."], "values": {"filled_shells": {"Y 4d": {"electrons_per_atom": 1.9, "centre_eV": -2.65, "lower_mark_eV": -6.5, "upper_mark_eV": -0.3}, "Au 5d": {"electrons_per_atom": 9.5, "centre_eV": -5.32, "lower_mark_eV": -6.4, "upper_mark_eV": -3.9}, "Ga 4s": {"electrons_per_atom": 1.2, "centre_eV": -6.65, "lower_mark_eV": -10.1, "upper_mark_eV": -1.6}, "Ga 4p": {"electrons_per_atom": 2.3, "centre_eV": -3.77, "lower_mark_eV": -8.4, "upper_mark_eV": -0.4}}, "states_at_the_fermi_level_per_eV_per_atom": 0.44, "mean_states_per_eV_per_atom_in_ranges_from_the_fermi_level": {"−1.5 to 0 eV": 0.46, "−0.3 to 0 eV": 0.49, "0 to 0.3 eV": 0.38, "0 to 1.5 eV": 0.29}, "shares_at_the_fermi_level_percent": {"Ga 4p": 42, "Y 4d": 30, "Au 5d": 9, "Ga 4s": 4, "the rest": 15}, "states_at_the_fermi_level_per_eV_per_atom_of_its_element": {"Y 4d": 0.66, "Au 5d": 0.1, "Ga 4s": 0.042, "Ga 4p": 0.46}}, "structure": {"cell": {"a": 4.02, "c": 12.189}, "sites": [["Y", "2a", 0, 0, 0], ["Au", "4e", 0, 0, 0.3889], ["Ga", "4d", 0, 0.5, 0.25]], "relaxed_in": "r²SCAN", "starting_structure": "a calculated one from the Alexandria database"}, "ground_state": {"method": "r²SCAN", "program": "our DFT code", "energy_above_hull_meV_per_atom": 28, "magnetic_order": "none"}, "notes_on_the_results": {"notes": ["Within 1.5 eV of the Fermi level the density of states, per eV and atom and averaged over about 0.1 eV, is highest (0.51) at −0.30 eV. It stays above half of that from −2.48 to +0.72 eV, which reaches beyond those 1.5 eV. Within 1.5 eV of the Fermi level it is lowest (0.21) at +0.95 eV.", "The remaining notes are on the crystal's structure and ground state.", "The crystal lies 28 meV per atom above another structure of this formula, one from OQMD in space group P4/nmm."]}, "run_times": {"this_property": ["Our DFT code, r²SCAN single point with density of states (5 atoms, 9×9×9 k-mesh, 17×17×17 k-mesh for the density of states): 44 s on 4 vCPUs (Intel Xeon)."]}}